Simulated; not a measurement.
{"formula": "MgGa14Sn", "space_group": "Amm2", "property": "Mössbauer parameters", "of": {"nucleus": "119Sn"}, "method": {"name": "r²SCAN", "program": "dft", "known_error": "In our tests its isomer shifts missed 27 measured ones by 0.12 mm/s on average, and its splittings were typically a quarter off, and too large for tin(II)."}, "notes": ["The parameters are for atoms at rest. Velocities are for the γ ray of 23.87 keV. The splitting has the sign of eQVzz, for the excited level's tabulated quadrupole moment Q of −132 mb (Stone, IAEA, INDC(NDS)-0833, 2021).", "The isomer shift is against CaSnO₃ or SnO₂, from the density at the nucleus by a straight line that is fitted to the measured shifts of 27 sites. How well it ranks similar crystals hasn't been tested.", "Spin–orbit coupling is left out, which can move the gradients at and beside Sn. In our tests it moved some heavy elements' by next to nothing, and Bi's in Bi₂Se₃ by over half.", "The remaining notes are on the crystal's structure and ground state.", "r²SCAN puts grey tin, the reference for Sn, about 0.1 eV per atom too far below white tin, the metal (against the real difference in Mehl et al., arXiv:2010.07168). So a metal's formation energy can be about 0.1 eV too high for each Sn atom, as our fit to measured intermetallics also finds, with a wide scatter. That changes its energy above the hull only where elemental Sn is a competing phase."], "caution": "The crystal's structure or ground state is in some doubt; see the notes after the results.", "values": {"sites": {"Sn": {"isomer_shift_mm_per_s": 2.27, "quadrupole_splitting_mm_per_s": 0.23, "Vzz_1e21_V_per_m2": -2.78, "asymmetry": 0.03, "Vzz_axis": "along b"}}}, "structure": {"cell": {"a": 7.796, "b": 8.183, "c": 9.671}, "sites": [["Mg", "2a", 0, 0, 0], ["Ga", "2b", 0.5, 0, -0.049], ["Ga", "2b", 0.5, 0, 0.5819], ["Ga", "4c", 0.3089, 0, 0.1869], ["Ga", "4c", 0.2488, 0, 0.7657], ["Ga", "4d", 0, 0.2191, 0.729], ["Ga", "4e", 0.5, 0.1955, 0.3498], ["Ga", "8f", 0.2418, 0.2777, 0.0295], ["Sn", "2a", 0, 0, 0.3881]], "relaxed_in": "r²SCAN", "starting_structure": "a calculated one from the Alexandria database"}, "ground_state": {"method": "r²SCAN", "program": "dft", "energy_above_hull_meV_per_atom": 131, "magnetic_order": "none"}, "notes_on_the_results": {"notes": ["At Sn, a coarser mesh of k-points changes the quadrupole splitting by 0.03 mm/s.", "By Löwdin's projections, Sn's valence shell holds 1.34 s and 2.47 p electrons, of which the p orbital along the axis of Vzz holds 0.83 electrons, and the two across it 0.82 each on average. These counts move charge from anions to cations, so they compare only between sites with like neighbours, and to about 0.03 electron. In our tests an imbalance of under 0.2 electron followed the gradient poorly. In a few test crystals an s electron was worth about +3.6 mm/s of shift, and a p electron −0.4.", "The remaining notes are on the crystal's structure and ground state.", "The crystal's relaxation moved far from the starting structure.", "Started from a learned potential's guess instead, DFT relaxes the crystal into another form, with space group Amm2 and 19.26 Å³ per atom, which is 6 meV per atom lower, and which the energy above the hull doesn't count."]}, "run_times": {"this_property": ["r²SCAN single point with electric field gradients, 2 runs (16 atoms): 18 s (300 k-points) and 38 s (600 k-points) on 16 vCPUs (AMD EPYC).", "r²SCAN single point (16 atoms, 300 k-points): 33 s on 16 vCPUs (Intel Xeon).", "Together these used 24 vCPU-minutes."]}}